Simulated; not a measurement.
{"formula": "MgTe", "space_group": "P6_3mc", "property": "relaxed structure and ground state", "method": {"name": "PBE", "program": "VASP 6.6.1", "in_general": "The crystal is relaxed with density functional theory in VASP, a plane-wave PAW code, using PBE, a GGA functional, with spin. DFT starts from a learned potential's guess (PET-MAD or PET-OMat) where that lies near the starting structure, and from the starting structure too where the guess goes far. A few collinear magnetic orders are tried wherever a moment survives, and the relaxation keeps the starting symmetry unless such an order lowers it. All this is at 0 K, for perfectly ordered crystals, without zero-point energy, spin–orbit coupling, a Hubbard U or long-range dispersion forces. VASP gives the energies, forces and stresses, and our own optimiser moves the atoms and the cell, with the stress corrected for the finite cutoff.", "caveats": ["Spin–orbit coupling, which is left out, may narrow this gap. In our tests on 257 tellurides, pooled over methods from PBE and r²SCAN to hybrids and G₀W₀, it took 0.2 eV off the gap in the median, and up to 0.6."]}, "structure": {"cell": {"a": 4.62, "c": 7.484}, "sites": [["Mg", "2b", "1/3", "2/3", 0], ["Te", "2b", "1/3", "2/3", 0.3774]], "relaxed_in": "PBE", "starting_structure": "a measured one from the Crystallography Open Database", "before_relaxation": {"space_group": "P6_3mc", "cell": {"a": 4.54, "c": 7.395}, "sites": [["Mg", "2b", "1/3", "2/3", 0], ["Te", "2b", "1/3", "2/3", 0.37]]}}, "values": {"volume_Å3_per_atom": 34.59, "density_g_per_cm3": 3.65, "formation_energy_eV_per_atom": -0.876, "band_gap_eV": 2.33, "least_direct_gap_eV": 2.33, "magnetic_order": "none"}, "measured": ["Measured at an unlisted temperature: a = 4.540 Å and c = 7.395 Å (Klemm and Wahl, Zeitschrift für anorganische und allgemeine Chemie 266, 289, 1951; COD 1538744). The relaxed volume is 4.8% larger. In the measured cell, the relaxed fractional coordinates put every atom within 0.03 Å of its measured place."], "notes_on_the_results": {"notes": ["Relaxed MgTe: space group P6_3mc, 4 atoms in the primitive cell, 34.59 Å³ per atom, 3.65 g/cm³", "Neighbours: Mg has 4 Te at 2.82 Å [MgTe₄ tetrahedron]. Te has 4 Mg at 2.82 Å.", "Formation energy: −0.876 eV per atom, from hcp Mg (space group P6_3/mmc) and trigonal Te (space group P3_121).", "Magnetism: no moments survive from a start with parallel spins.", "Band gap (PBE): 2.33 eV, direct, at Γ. Spin–orbit coupling, which is left out, may narrow this gap. In our tests on 257 tellurides, pooled over methods from PBE and r²SCAN to hybrids and G₀W₀, it took 0.2 eV off the gap in the median, and up to 0.6."]}, "run_times": {"this_calculation": ["VASP, PBE single point, 2 runs (4 atoms): 21 s (196 k-points) and 28 s (48 k-points, spin-polarised, light settings) on 16 vCPUs (AMD EPYC).", "The learned potential PET-OMat, finite-difference Hessian to precondition DFT's relaxation (4 atoms): 13 s on 4 vCPUs (Intel Xeon).", "VASP, PBE relaxation (4 atoms, 48 k-points, 3 steps): 12 s on 16 vCPUs (Intel Xeon).", "VASP, PBE single point with band energies (4 atoms, 75 k-points, bands at 63 k-points): 22 s on 16 vCPUs (AMD EPYC).", "Together these used 23 vCPU-minutes."]}}